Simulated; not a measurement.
{"material": "amorphous Al₀.₇Y₀.₃O₁.₀₉N₀.₂₇ on GaN", "family": "amorphous insulators on GaN and silicon carbide", "design": {"channel": "GaN", "host": "Al", "guest": "Y", "share": 0.3, "nitrogen": 0.2}, "what": "band alignment of amorphous Al₀.₇Y₀.₃O₁.₀₉N₀.₂₇ on GaN(0001)", "method": "The line-up is the mean of 10 stacks in r²SCAN, and the insulator's edges are the median of 6 vibrating cells in dielectric-dependent PBE0. All were quenched with the learned potential PET-MAD. The channel's edges are HSE06's, with spin–orbit coupling. The code is our DFT code, but for the channel's lattice and spin–orbit shift and the permittivity, which are VASP's. The interfaces are abrupt, with no interlayer. A stack has a gap if r²SCAN gives it over 0.3 eV at its one k-point. The others are averaged in, and the barriers are unsound if they are the majority. The optical permittivity is from r²SCAN in VASP.", "check_against_measurements": {"summary": "Barriers for holes were compared with 18 photoemission values from three groups, mostly of simple oxides on GaN. A change of insulator within one group's values was 0.63 eV off, against 1.03 eV for predicting no change, but among the metal oxides alone it was hardly better than predicting no change. Barriers for electrons failed the same check (1.6 eV off, no better than no change), and oxynitrides, the interface's own dipole and the other properties are unchecked.", "properties": {"barrier for holes": {"bar": "missed, with an error in a change of 0.63 eV, where 0.5 was allowed and predicting no change gives 1.03", "least_change_taken_as_resolved": "0.65 eV"}}, "failed": {"barrier for electrons": "an error in a change of 1.63 eV, against a bar of 0.50 and 1.60 for predicting no change"}}, "known_limit": "Against 12 measured cases on GaN and SiC, ten of this method's conduction edges were within about 0.8 eV, as often high as low. MgO's was about 3 eV too low, and that of an oxide of Al and Ti 1.5 eV too high. So a change in the barrier for electrons between insulators was no better than predicting none.", "caveats": ["By our own rule, a cell is partly crystallised if its cations' strongest Bragg peak is over half a perfect crystal's. Glassy ones have 0.15 to 0.4 of it, and some lie between.", "The hybrid's gaps of these glasses can miss those of real films by about 2 eV either way. Silica's is 9.9 eV against a measured 8.9 (Afanas'ev and Stesmans, 2000), and MgO's barriers on GaN are 2.3 eV for holes and 0.1 for electrons, against a measured 1.2 and 2.8 (Supardan and colleagues, 2019)."], "against_photoemission": "This very pair wasn't compared. In the check's Al₂O₃ on GaN, the insulator's conduction edge over the channel's valence edge is 0.13 eV above the median of 3 series of measurements (whose values span 0.8 eV), and the barrier for holes is within 0.1 eV of the median of 2 series of measurements (whose values span 0.8 eV). Nitrogen moves the valence edge, and this design may miss by another amount.", "percent_of_stacks_with_a_gap": 100.0, "channel_gap_ev": 3.154, "values": {"electron_barrier_ev": 1.552, "hole_barrier_ev": 0.557, "insulator_gap_ev": 5.263}, "standard_errors_of_sampling": {"electron_barrier_ev": 0.136, "hole_barrier_ev": 0.186, "insulator_gap_ev": 0.137}, "partly_crystallised_but_counted_with_the_rest": {"stacks": "0 of 10", "cells_of_the_glass": "0 of 6"}, "definitions": "The barrier for holes is the channel's valence edge less the insulator's, and that for electrons is the insulator's conduction edge less the channel's. By our own rule, the glass's valence edge passes over one filled level for every 20 anions, which in oxides usually puts it 0.2 to 0.7 eV under the highest, and with nitrogen can put it further. Its conduction edge passes over up to as many empty levels that are spread over fewer than ten atoms.", "run_times": ["r²SCAN and HSE06 on the channel's crystal in our DFT code (4 atoms): 11 s on 16 vCPUs (Intel Xeon).", "melt, quench and vibrations of the glass with PET-MAD, 6 runs (118 atoms): 1,115 to 1,264 s each on 4 vCPUs (Intel Xeon).", "r²SCAN relaxation of the glass in our DFT code, 6 runs (118 atoms): 129 to 328 s each on 16 vCPUs (AMD EPYC, Intel Xeon).", "levels of the glass in our DFT code, once with HSE06 and twice with dielectric-dependent PBE0, 6 runs (118 atoms): 166 to 237 s each on 16 vCPUs (AMD EPYC).", "melt and quench of the insulator on the channel with PET-MAD, 10 runs (301 atoms): 1,020 to 1,540 s each on 16 vCPUs (AMD EPYC, Intel Xeon).", "r²SCAN relaxation of the stack in our DFT code, 10 runs (391 atoms): 407 to 665 s each on 16 vCPUs (AMD EPYC)."]}